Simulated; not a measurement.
{"formula": "K3LaEr2S6", "space_group": "C2/m", "property": "refractive index and optical absorption", "method": {"name": "r²SCAN+rVV10 by independent particles, moved to HSE06's gap, without excitons, local fields, phonons or spin–orbit coupling", "program": "our DFT code", "known_error": "We have no test with 4f electrons held in the core, and in our tests on 54 other crystals with direct gaps over 1.2 eV, it missed the refractive index measured below the gap by 3% on average."}, "notes": ["The 4f electrons of Er are held in the core, so every transition from or to them is missing, and the real crystal can absorb light below these onsets. r²SCAN+rVV10 misplaces the f levels of La, so the transitions from or to them are unreliable.", "The onsets share the error of HSE06's gap. In our tests on six semiconductors with 4f electrons in the core, HSE06's gap was narrower than the measured one, mostly an edge of absorption, by 0.35 eV on average and by up to 0.6.", "Coordinates of k are in the reciprocal axes of the conventional cell.", "The remaining notes are on the crystal's structure and ground state.", "Er is calculated as trivalent, with its 4f electrons held in the core, so their moment and levels are left out. Its PAW file is pslibrary's, regenerated with an added f projector that was set by agreement with VASP.", "The gap in r²SCAN+rVV10 is usually too narrow, but the 4f levels that are left out, above all Pr's and Tb's, can really lie inside a wide gap, and make the real one narrower still."], "values": {"refractive_index_at_long_wavelengths": 2.15, "electronic_permittivity": 4.61, "refractive_index_at_589_nm": 2.24, "refractive_index_at_589_nm_by_polarisation": {"perpendicular to the ab plane": 2.16, "along b": 2.29, "along a": 2.29}, "birefringence_at_long_wavelengths": 0.104, "birefringence_at_589_nm": 0.13, "abbe_number": 16, "onset_of_direct_absorption_at_1_per_μm_eV": 3.82, "onset_above_band_gap_eV": 0.48, "onset_of_direct_absorption_at_10_per_μm_eV": 3.99, "direct_absorption_at_589_nm_per_μm": 0, "efficiency_of_an_ideal_solar_cell_0.5_μm_thick_by_direct_absorption_percent": 0.2}, "structure": {"cell": {"a": 7.061, "b": 12.232, "c": 7.638, "beta": 108}, "sites": [["K", "2a", 0, 0, 0], ["K", "4g", 0, 0.3355, 0], ["La", "2d", 0, 0.5, 0.5], ["Er", "4h", 0, 0.1669, 0.5], ["S", "4i", 0.2199, 0, 0.7049], ["S", "8j", 0.2428, 0.3258, 0.7053]], "relaxed_in": "r²SCAN+rVV10", "starting_structure": "a calculated one from the Alexandria database"}, "ground_state": {"method": "r²SCAN+rVV10", "program": "our DFT code", "energy_above_hull_meV_per_atom": 10, "magnetic_order_without_4f_moments": "none"}, "notes_on_the_results": {"notes": ["Every transition is moved up by 0.60 eV, which makes the least direct gap 3.68 eV, as in HSE06. The band gap in HSE06 is 3.34 eV, and without phonons nothing is absorbed between the two.", "The transition across r²SCAN+rVV10's least direct gap, at a point near k = (0, 0.89, 0), is weak: its Kane energy 2|p|²/m is 0.01 eV, as a mean over polarisations. The first transition at that point whose mean Kane energy is 1 eV or more lies 0.24 eV higher.", "Some polarisation reaches 1 per μm at 3.81 eV, and at 3.92 eV all of them do, a spread of 0.11 eV. The first polarisation lies at 5° from a and the last nearly perpendicular to the ab plane, 81° apart.", "Up to 11 eV, the mean ε₂, smoothed by 0.1 eV, has peaks of 6.0 at 4.6 eV, 4.4 at 6.3 eV, 7.5 at 7.3 eV and 7.2 at 8.3 eV."]}, "run_times": {"this_property": ["Our DFT code, HSE06 single point with band energies (12 atoms, 36 k-points, bands at 4 k-points): 2.1 min on 16 vCPUs (Intel Xeon).", "Our DFT code, r²SCAN+rVV10 single point with independent-particle optics (12 atoms, 4×4×4 k-mesh, 127 bands, k·p interpolation between the k-points): 2.3 min on 4 vCPUs (Intel Xeon).", "Our DFT code, r²SCAN+rVV10 single point with independent-particle optics (12 atoms, 4×4×4 k-mesh, 1 k-point for the optics, 47 empty bands): 67 s on 4 vCPUs (Intel Xeon).", "Together these used 47 vCPU-minutes."]}}